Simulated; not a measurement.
{"formula": "Cd4Te3Se", "space_group": "Pmm2", "property": "relaxed structure and formation energy", "method": {"name": "r²SCAN+rVV10", "program": "dft", "known_error": "On compounds with a large volume per atom in our tests, it missed measured formation enthalpies by 0.06 eV per atom and volumes by 1.7% on average. Its competing phases and elements may have used any of our builds. Put on one zero, their energies agreed within 0.13 meV per atom in nine of ten, but about one magnetic run in fifty ended in another state."}, "notes": ["A learned potential took the relaxation's first steps, and DFT finished it. No distortion of lower symmetry was looked for, except any that an order of spins or orbitals brings, so the crystal may be unstable against one.", "The values with spin–orbit coupling rest on a further run, with no atom moved. All the others leave it out.", "The hull is built from a list of measured and predicted phases of these elements, in the same method. Most of those were relaxed by a learned potential and then loosely by DFT, which in a few left the potential's cell as it was.", "A label such as Cd1 counts that element's sites, in the structure's order.", "The formation energy is relative to hcp Cd, trigonal Te and trigonal Se.", "The relaxed crystal is itself among the listed phases, one from the Materials Project.", "Without spin–orbit coupling, a narrow gap in r²SCAN+rVV10 of a compound of Sb, Te, Hg or Tl can be too wide as well as too narrow.", "With spin–orbit coupling a gap in r²SCAN+rVV10 is usually too narrow, so it needn't be nearer the real one than the gap without."], "values": {"formation_energy_eV_per_atom": -0.561, "energy_above_hull_meV_per_atom": 8, "cohesive_energy_eV_per_atom": 2.5, "band_gap_eV": 0.98, "gap_is_direct": true, "least_direct_gap_eV": 0.98, "density_g_per_cm3": 5.74, "volume_Å3_per_atom": 32.95, "magnetic_order": "none", "formation_energy_with_spin_orbit_eV_per_atom": -0.555, "band_gap_with_spin_orbit_eV": 0.77, "least_direct_gap_with_spin_orbit_eV": 0.77, "dimensions_of_bonding": 3, "is_polar": true, "nearest_neighbours_Å": {"Cd–Se": 2.66, "Cd–Te": 2.8}, "neighbours": {"Cd1": "4 Te (2 at 2.80 and 2 at 2.81 Å) [CdTe₄ tetrahedron]", "Cd2": "2 Se at 2.68 Å and 2 Te at 2.82 Å [CdSe₂Te₂ tetrahedron, angles 103 to 116°]", "Cd3": "1 Se at 2.66 Å and 3 Te (2 at 2.81 and 1 at 2.83 Å) [CdSeTe₃ tetrahedron]", "Te1": "4 Cd (2 at 2.81 and 2 at 2.83 Å)", "Te2": "4 Cd (1 at 2.80, 2 at 2.81 and 1 at 2.82 Å)", "Se": "4 Cd (2 at 2.66 and 2 at 2.68 Å)"}, "lowest_mixture_of_other_formulas": [{"formula": "CdTe", "space_group": "F-43m", "share_of_atoms": 0.75, "formation_energy_eV_per_atom": -0.517, "structure_is_from": "the Materials Project"}, {"formula": "CdSe", "space_group": "P6_3mc", "share_of_atoms": 0.25, "formation_energy_eV_per_atom": -0.726, "structure_is_from": "the Materials Project"}], "energy_above_that_mixture_meV_per_atom": 8}, "structure": {"cell": {"a": 4.538, "b": 9.084, "c": 6.394}, "sites": [["Cd", "1a", 0, 0, 0], ["Cd", "1b", 0, 0.5, 0.0353], ["Cd", "2h", 0.5, 0.2618, 0.5], ["Te", "1c", 0.5, 0, 0.2603], ["Te", "2g", 0, 0.2581, 0.7595], ["Se", "1d", 0.5, 0.5, 0.2581]], "relaxed_in": "r²SCAN+rVV10", "before_relaxation": {"source": "a calculated one from the Materials Project", "space_group": "Pmm2", "cell": {"a": 4.572, "b": 9.154, "c": 6.431}, "sites": [["Cd", "1a", 0, 0, 0], ["Cd", "1b", 0, 0.5, 0.0283], ["Cd", "2h", 0.5, 0.2625, 0.497], ["Te", "1c", 0.5, 0, 0.2589], ["Te", "2g", 0, 0.2567, 0.7562], ["Se", "1d", 0.5, 0.5, 0.2543]]}}, "notes_on_the_results": {"notes": ["Through its 4 Te, Cd1 shares corners with 12 Cd (Cd–Te–Cd 107 to 109°). Through its 2 Te and 2 Se, Cd2 shares corners with 12 Cd (Cd–Se/Te–Cd 108 to 116°). Through its 3 Te and 1 Se, Cd3 shares corners with 12 Cd (Cd–Se/Te–Cd 108 to 114°).", "Another structure of this formula, one from the Materials Project in space group R3m, lies 6 meV per atom above the crystal.", "No moments survive from a start with parallel spins.", "The band gap is direct, at Γ."]}, "run_times": {"relaxation_and_ground_state": ["r²SCAN+rVV10 single point, 4 runs (8 atoms): from 20 s (128 k-points) to 22 s (36 k-points, spin-polarised) on 4 vCPUs (Intel Xeon), summing to 82 s.", "r²SCAN+rVV10 relaxation (8 atoms, 80 k-points, 5 steps): 19 s on 4 vCPUs (AMD EPYC 9R45).", "r²SCAN+rVV10 single point with band energies (8 atoms, 96 k-points, bands at 114 k-points): 10 s on 16 vCPUs (AMD EPYC).", "r²SCAN+rVV10 single point with band energies (8 atoms, 96 k-points, bands at 4 k-points): 14 s on 4 vCPUs (AMD EPYC 9R45).", "r²SCAN+rVV10+SOC single point with band energies, 2 runs (8 atoms, 48 k-points): 35 s (with a search for the band edges over many further k-points) and 38 s (bands at 11 k-points) on 4 vCPUs (AMD EPYC 9R45).", "Together these used 15 vCPU-minutes."]}}